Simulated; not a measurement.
{"formula": "Ba2GdPuO6", "space_group": "Fm-3m", "property": "Mössbauer parameters", "of": {"nucleus": "155Gd"}, "method": {"name": "r²SCAN", "program": "dft", "known_error": "In our tests its isomer shifts missed 17 measured ones by 0.02 mm/s on average, of a range of 0.7."}, "notes": ["The parameters are for atoms at rest. Velocities are for the γ ray of 86.5 keV. They are calculated without the U, on the structure and in the magnetic order that r²SCAN+U gave.", "The isomer shift is against a source in SmPd₃, from the density at the nucleus by a straight line that is fitted to the measured shifts of 17 sites. Thirteen of those sites are in closely related silicides, and none is in an oxide.", "The values leave out spin–orbit coupling.", "The remaining notes are on the crystal's structure and ground state.", "r²SCAN+U can choose the wrong magnetic order, or give one to a crystal that really has none."], "caution": "The crystal's structure or ground state is in some doubt; see the notes after the results.", "values": {"sites": {"Gd": {"isomer_shift_mm_per_s": 0.42, "quadrupole_coupling_mm_per_s": 0}}}, "structure": {"cell": {"a": 8.763}, "sites": [["Ba", "8c", 0.25, 0.25, 0.25], ["Gd", "4a", 0, 0, 0], ["Pu", "4b", 0.5, 0.5, 0.5], ["O", "24e", 0.2572, 0, 0]], "relaxed_in": "r²SCAN+U (U = 1 eV on Pu)", "starting_structure": "a guess, made by putting other elements into another crystal's structure, and relaxing or resizing it with learned potentials"}, "ground_state": {"method": "r²SCAN+U", "program": "dft", "energy_above_hull_meV_per_atom": 0, "magnetic_order": "antiferromagnetic"}, "notes_on_the_results": {"notes": ["No hyperfine field is given, since in our tests at Eu and Gd its contact part was 3 to 8 times the whole measured field.", "The remaining notes are on the crystal's structure and ground state.", "The ground state's moments on plutonium are the spins alone, without the orbital moments that spin–orbit coupling brings. The real moments on plutonium, and their order, may be quite different, or they may vanish.", "The electrons with a U may settle in several states, and this is the lowest that a search found in this cell."]}, "run_times": {"this_property": ["r²SCAN single point (20 atoms, 32 k-points, spin-polarised): 87 s on 4 vCPUs (Intel Xeon).", "r²SCAN single point (20 atoms, 108 k-points, spin-polarised): 45 s on 16 vCPUs (Intel Xeon).", "r²SCAN single point with electric field gradients (20 atoms, 108 k-points, spin-polarised): 51 s on 16 vCPUs (Intel Xeon).", "Together these used 31 vCPU-minutes."]}}